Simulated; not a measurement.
{"formula": "Zr5AlSn3", "space_group": "P6_3/mcm", "property": "orbital make-up of the electronic states", "method": {"name": "r²SCAN, with Löwdin's projections of the states", "program": "our DFT code", "known_error": "In our tests on 61 crystals, our DFT code and VASP agreed within 0.05 eV on a centre and 1 point on a share nine times in ten, but another choice of orbitals often changes a share by 10 to 60% of itself, and typically moves a centre by 0.1 eV, or by 0.3 for an early metal's d and 0.7 for a metal's p."}, "notes": ["Our DFT code projects the states on free atoms' orbitals, made orthogonal by Löwdin's method, and our own script averages over energy, so counts and shares are approximate.", "A shell's centre is the mean energy of the middle 80% of its filled states, over all its element's atoms, and its marks are the means around their 10% and 90% points. Its count includes its share of the bonds, so a formally empty shell has one too.", "Energies are from the Fermi level, and states are counted down to −17 eV. A shell may have gaps between its marks, so its centre is a mean and needn't be a level. Weight in a distant band can pull a mark far out, and the centre too.", "Densities of states are of both spins, and are converged to about 5%, except beside narrow peaks and in dips. Those at the Fermi level are averaged over about 0.1 eV, so beside a steep edge they take in its tail.", "The rest of the states lies in shells that aren't named, such as most elements' outer s, or in no orbital, as between the atoms. Most metals' empty p shells aren't projected on, so their neighbours' counts and shares take in part of that weight.", "These states are calculated without spin–orbit coupling, which would split Sn 5p."], "values": {"filled_shells": {"Zr 4d": {"electrons_per_atom": 3.2, "centre_eV": -1.63, "lower_mark_eV": -4.9, "upper_mark_eV": -0.3}, "Al 3p": {"electrons_per_atom": 2.1, "centre_eV": -2.59, "lower_mark_eV": -6.5, "upper_mark_eV": -0.6}, "Sn 5s": {"electrons_per_atom": 1.3, "centre_eV": -7.71, "lower_mark_eV": -8.8, "upper_mark_eV": -5.1}, "Sn 5p": {"electrons_per_atom": 2.9, "centre_eV": -2.55, "lower_mark_eV": -4.6, "upper_mark_eV": -1.0}}, "states_at_the_fermi_level_per_eV_per_atom": 0.64, "mean_states_per_eV_per_atom_in_ranges_from_the_fermi_level": {"−1.5 to 0 eV": 0.8, "−0.3 to 0 eV": 0.77, "0 to 0.3 eV": 0.49, "0 to 1.5 eV": 0.46}, "shares_at_the_fermi_level_percent": {"Zr 4d": 81, "Sn 5p": 8, "Al 3p": 6, "the rest": 5}, "states_at_the_fermi_level_per_eV_per_atom_of_its_element": {"Zr 4d": 0.93, "Al 3p": 0.34, "Sn 5s": 0.008, "Sn 5p": 0.15}}, "structure": {"cell": {"a": 8.712, "c": 5.895}, "sites": [["Zr", "4d", "1/3", "2/3", 0], ["Zr", "6g", 0.2692, 0, 0.25], ["Al", "2b", 0, 0, 0], ["Sn", "6g", 0.6141, 0, 0.25]], "relaxed_in": "r²SCAN", "starting_structure": "a measured one from the Crystallography Open Database"}, "ground_state": {"method": "r²SCAN", "program": "our DFT code", "energy_above_hull_meV_per_atom": 0, "magnetic_order": "none"}, "notes_on_the_results": {"notes": ["Within 1.5 eV of the Fermi level the density of states, per eV and atom and averaged over about 0.1 eV, is highest (1.15) at −0.60 eV. It stays above half of that from −2.88 to +0.03 eV. Within 1.5 eV of the Fermi level it is lowest (0.33) at +1.20 eV."]}, "run_times": {"this_property": ["Our DFT code, r²SCAN single point with density of states (18 atoms, 150 k-points, 891-point k-mesh for the density of states): 31 s on 16 vCPUs (AMD EPYC)."]}}